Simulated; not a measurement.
{"compound": "TiCl4", "formula": "Cl4Ti", "g_per_mol": 189.7, "ligands_with_charges_guessed_from_their_bond_lengths": {"Cl": "[Cl-], bound by 1 Cl"}, "crystal": "The start is a measured structure (at 150 K, Alice Dawson et al., 2002, doi:10.1107/S1600536802016665; COD 2201249). As it's used here, it's in P2_1/c and is made of molecules, with 4 Cl4Ti in a primitive cell.", "method": "Plane-wave PAW DFT in VASP 6.6.1, at 520 eV, without spin–orbit coupling. rev-vdW-DF2 relaxed the crystal, with its cell and in its starting symmetry unless a mode at Γ proved clearly unstable, and the free molecule. r²SCAN-D4, r²SCAN+rVV10 and, in all but the dearest crystals, PBE0-D4 are single points on those structures. The compound is taken to stay this crystal and to evaporate whole: melting, other crystal forms, the loss of a ligand and decomposition weren't calculated, so a value doesn't show that it can be sublimed. Each molecule is in a cube that keeps it over 9 Å from its images, with a dipole correction. The crystal's k-mesh is 3×2×2 for its energies, in a primitive cell of 6.5×9.7×9.7 Å. PBE0's exact exchange is cut off at 7 Å in both phases. No larger or smaller molecule was tried in the vapour. Every method shares rev-vdW-DF2's harmonic vibrations. The crystal has no thermal expansion or disorder, which overstates the entropy of sublimation and the pressure. The gas is ideal, with one conformer and any mirror image. Above its melting point the real pressure is the liquid's, which is lower. The vibrations come from finite differences, of 0.015 Å in the gas and 0.015 Å in the crystal, in a cell of 40 atoms at one k-point, with Phonopy and no dipole–dipole correction. Imaginary modes count as real, and none as under 8 cm⁻¹.", "known_errors": ["In a check against measurements, rev-vdW-DF2 met our marks for enthalpies and temperatures, but missed our mark for changes between like compounds. They're mostly halides, carbonyls, cyclopentadienyls and β-diketonates, with no amide or alkoxide. Some vibrations, single points and gases' shapes were redone after its first scores.", "On 69 measured crystals the enthalpy's mean error was 13% in rev-vdW-DF2, 13% in r²SCAN-D4, 19% in r²SCAN+rVV10 and 11% in PBE0-D4, with biases of +8%, +3%, +17% and +3%. Part of that is the measurements', as two of one compound differ by 13% on average, in the 39 that have several. In rev-vdW-DF2 the change between 92 like pairs was off by 14 kJ/mol (81% of its mean size), with the right sign in 40 of the 53 changes of 10 kJ/mol or more.", "On 29, the kelvins at which a measured pressure is reached were off by 8%, 12%, 8% and 12%, in that order of methods, and the pressures by a mean 1.0, 1.6, 1.0 and 1.7 powers of ten. For the 16 metal-organics, hypothetical packings included, log10 of the calculated pressure over the measured one averaged +1.2, +1.9, +0.1 and +2.4, and 9 M(acac)3's entropies of sublimation were 12 to 20% too high, which r²SCAN+rVV10's high enthalpies offset.", "Hypothetical packings were off by 24% in 25 enthalpies and 15% in 6 temperatures, in rev-vdW-DF2. The worst temperature, ZrBr4's, was off by -44%.", "A second DFT program, our DFT code, repeated 44 early crystals' static energies on the same structures. It differed by a mean 1.5% in r²SCAN+rVV10, but was always lower in rev-vdW-DF2: by 4 to 7% for compounds with carbon, and by up to 18% for halides.", "In small crystals, 680 eV (six tested) or finer grids (five) moved the static energies by 0.6% at most. Another 3 Å on the least vacuum and the mesh's least repeat (eleven) moved them by up to 0.3%, or 2% in SbI3. A larger cell for the vibrations moved six crystals' entropies by up to 1.6%, and their lowest optical modes by up to 7%, but in 39 whose first cell had forces of over 0.04 eV/Å it moved the entropy by up to 6%, and in 17 of those a low mode by 10 to 58%. ", "For a random 30 early molecules of over 35 atoms, a longer search of the gas's shapes, from another seed, gained at most 0.6 kJ/mol (0.3% of the static energy). "], "spin": {"net_unpaired_electrons": "0", "about": "No other spin of the crystal's own molecule was calculated."}, "sublimation": [{"change": "TiCl4, crystal → TiCl4, gas", "static_energy_kJ_per_mol": {"rev-vdW-DF2": 51.5, "r²SCAN-D4": 47.1, "r²SCAN+rVV10": 53.4, "PBE0-D4": 56.1, "range": "9.0 kJ/mol, 17% of their mean size"}, "enthalpy_at_298_K_kJ_per_mol": {"rev-vdW-DF2": 46.6, "r²SCAN-D4": 42.1, "r²SCAN+rVV10": 48.4, "PBE0-D4": 51.1, "range": "9.0 kJ/mol, 19% of their mean size"}, "entropy_at_298_K_and_1_bar_J_per_mol_K": 153, "zero_point_change_kJ_per_mol": -1.7}], "vapour_pressure_over_the_crystal": {"°C": [-100, -50, 0, 25], "log10_Pa": {"r²SCAN-D4": [0.1, 3.1, 4.9, 5.6], "r²SCAN+rVV10": [-1.8, 1.6, 3.7, 4.5], "PBE0-D4": [-2.6, 1.0, 3.2, 4.0]}, "K_at_which_it_is_133_Pa_(1_Torr)": {"rev-vdW-DF2": 225, "r²SCAN-D4": 204, "r²SCAN+rVV10": 233, "PBE0-D4": 246, "range": "42 K, 19% of their mean size"}}, "parts_of_the_first_static_energy_kJ_per_mol": {"parting_the_rigid_molecules_in_rev-vdW-DF2": 51.6, "their_relaxing_in_the_gas_in_rev-vdW-DF2": -0.1, "the_D4_term_of_r²SCAN-D4": 29.9, "the_D4_term_of_PBE0-D4": 64.1}, "in_rev-vdW-DF2": {"mean_bonds_Å": {"measured": {"Ti–Cl": 2.165}, "relaxed_crystal": {"Ti–Cl": 2.18}, "gas": {"Ti–Cl": 2.179}}, "crystal": {"density_g_per_cm3": 2.138, "short_contacts_between_molecules_Å": {"Cl···Cl": 3.69, "Ti···Cl": 3.96}, "lowest_optical_modes_at_Γ_cm-1": "38 39 40 40 42 44 46 49 51 53 55 55", "space_group": "P2_1/c", "hall_symbol": "-P 2ybc", "cell_Å_and_degrees": [9.651, 6.463, 9.66, 90.0, 102.08, 90.0], "fractional_sites": "Ti 0.2503 0.5781 0.1314; Cl 0.1888 0.8964 0.0740; Cl 0.4319 0.5768 0.3088; Cl 0.0750 0.4166 0.1948; Cl 0.3078 0.4199 0.9523"}, "gas": {"TiCl4": {"search": "The learned potential OrbMol-v2 relaxed 8 shaken starts, with any groups turned, and no other isomer tried. DFT relaxed the shape that it has in the crystal's start, and the potential's lowest. They ended within 0.3 kJ/mol.", "ligand_atoms_at_bonding_distance": "Ti has 4 Cl", "dipole_D": 0.0, "symmetry_within_0.3_Å": {"symmetry_number": 12}, "lowest_modes_cm-1": "110 110 129 129 129 370 488 488 488", "structure_Å": "Ti 0.000 0.000 0.000; Cl 1.556 1.024 -1.131; Cl 0.920 -1.316 1.474; Cl -1.246 1.471 1.017; Cl -1.230 -1.179 -1.359"}}}, "run_times": ["r²SCAN single point on a molecule, to choose its spin, in VASP (5 atoms): 44 s on 16 vCPUs (AMD EPYC).", "rev-vdW-DF2 relaxation of a crystal and its cell in VASP (20 atoms): 144 s on 16 vCPUs (Intel Xeon).", "rev-vdW-DF2 force constants of a crystal by finite differences in VASP (40 atoms): 777 s on 16 vCPUs (Intel Xeon).", "phonons and free energies from the force constants, in Phonopy (20 atoms): 2 s on 4 vCPUs (AMD EPYC).", "single points on a crystal, up to r²SCAN+rVV10, in VASP (20 atoms): 177 s on 16 vCPUs (AMD EPYC).", "single points on a crystal, up to PBE0, in VASP (20 atoms): 1,748 s on 16 vCPUs (AMD EPYC).", "rev-vdW-DF2 single point on a molecule in its crystal's shape, in VASP (5 atoms): 91 s on 16 vCPUs (AMD EPYC).", "a search of a molecule's shapes, with the learned potential OrbMol-v2 (5 atoms): 8 s on 8 vCPUs (AMD EPYC).", "rev-vdW-DF2 relaxation of a molecule in VASP, 2 runs (5 atoms): 87 to 159 s each on 16 vCPUs (AMD EPYC, Intel Xeon).", "rev-vdW-DF2 force constants of a molecule by finite differences in VASP (5 atoms): 311 s on 16 vCPUs (AMD EPYC).", "single points on a molecule, up to r²SCAN+rVV10, in VASP (5 atoms): 205 s on 16 vCPUs (AMD EPYC).", "single points on a molecule, up to PBE0, in VASP (5 atoms): 84 s on 16 vCPUs (Intel Xeon)."]}